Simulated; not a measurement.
{"formula": "HgCd3S4", "space_group": "Pmn2_1", "property": "band gap under pressure", "method": {"name": "r²SCAN+rVV10, from cells of slightly less and more volume with the shape and atoms relaxed, at 0 K", "program": "dft", "known_error": "In our tests of r²SCAN on nine mostly stiff crystals without moments, the gap's dE/d ln V was on average 1.0 eV from the measured one and its dE/dP 7 meV per GPa, though a soft crystal's error per GPa can be many times that."}, "notes": ["The slopes leave out spin–orbit coupling, which can change them.", "The remaining notes are on the crystal's structure and ground state.", "Without spin–orbit coupling, a narrow gap in r²SCAN+rVV10 of a compound of Sb, Te, Hg or Tl can be too wide as well as too narrow."], "structure": {"cell": {"a": 8.297, "b": 7.186, "c": 6.758}, "sites": [["Hg", "2a", 0, 0.1666, 0], ["Cd", "2a", 0, 0.8337, 0.4994], ["Cd", "4b", 0.2501, 0.3333, 0.4993], ["S", "2a", 0, 0.1667, 0.3787], ["S", "2a", 0, 0.8311, 0.8747], ["S", "4b", 0.2483, 0.6657, 0.3747]], "relaxed_in": "r²SCAN+rVV10", "starting_structure": "a calculated one from the Alexandria database"}, "values": {"gap_slope_with_pressure_meV_per_GPa": 33.4, "gap_slope_with_log_volume_eV": -2.09, "least_direct_gap_slope_with_log_volume_eV": -2.09, "hydrostatic_bulk_modulus_GPa": 62.6}, "ground_state": {"method": "r²SCAN+rVV10", "program": "dft", "energy_above_hull_meV_per_atom": 13, "band_gap_eV": 1.13, "band_gap_with_spin_orbit_eV": 1.12, "magnetic_order": "none"}, "notes_on_the_results": {"notes": ["With 2% less and more volume (steps of 0.02 in ln V), and the shape and atoms relaxed, the pressure changes by +1.31 and −1.20 GPa, which is a bulk modulus of 62.6 GPa. Each 1% of volume changes a by 0.34%, b by 0.35% and c by 0.31%.", "The r²SCAN+rVV10 gap changes by +41 meV when squeezed and by −42 meV when stretched, so dE/d ln V is −2.09 eV and dE/dP is 33.4 meV per GPa.", "The gap stays direct, so the least direct gap has nearly the same slope."]}, "run_times": {"this_property": ["r²SCAN+rVV10 relaxation in a fixed cell, 6 runs (16 atoms, 96 k-points): from 14 s (1 step) to 37 s (5 steps) on 16 vCPUs (AMD EPYC), summing to 2.6 min.", "r²SCAN+rVV10 single point with band energies, 3 runs (16 atoms, bands at 30 k-points): from 12 s (24 k-points) to 16 s (36 k-points) on 16 vCPUs (AMD EPYC), summing to 41 s.", "Together these used 53 vCPU-minutes."]}}